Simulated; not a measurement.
{"formula": "SbSe2", "space_group": "C2/m", "property": "lattice thermal conductivity", "of": {"temperature_K": 600}, "method": {"name": "the phonons' Boltzmann equation with three-phonon, four-phonon and isotope scattering, and wave-like tunnelling between branches, on forces from r²SCAN+rVV10", "program": "The DFT code, phono3py 4.13 and FourPhonon 1.3, with our own scripts for the force constants", "known_error": "In our tests near 300 K, some in PBEsol, crystals that were too anharmonic for this method or had imaginary modes came out at 0.3 to 4 times the measured value."}, "notes": ["An element's sites are numbered in the order in which the structure lists them.", "Wavevectors q are in the reciprocal axes of the conventional cell.", "The values leave out spin–orbit coupling.", "The remaining notes are on the crystal's structure and ground state.", "Without spin–orbit coupling, a narrow gap in r²SCAN+rVV10 of a compound of Sb, Te, Hg or Tl can be too wide as well as too narrow."], "caution": "Some of these results are doubtful; see the notes after them.", "structure": {"cell": {"a": 11.287, "b": 4.031, "c": 7.951, "beta": 109.73}, "sites": [["Sb", "4i", 0.1056, 0, 0.3264], ["Se", "4i", 0.3463, 0, 0.3961], ["Se", "4i", 0.389, 0, 0.927]], "relaxed_in": "r²SCAN+rVV10", "starting_structure": "a calculated one from the Alexandria database"}, "values": {"conductivity_W_per_m_K": null}, "ground_state": {"method": "r²SCAN+rVV10", "program": "dft", "energy_above_hull_meV_per_atom": 10, "magnetic_order": "none"}, "notes_on_the_results": {"notes": ["The conductivity isn't settled, since at 600 K the calculated widths of its phonons are on average 12.3% of their frequencies, and we trust this perturbation theory only up to 8%. The fitted force constants give no imaginary phonon.", "Much of the heat would pass by tunnelling between modes, which this method overestimates in a crystal of weakly bound layers, chains or molecules. The solution itself came to 0.92 W/(m K), as a mean over directions. That and the figures below may be far off, and count as no values. In our tests, crystals that were too anharmonic mostly came out at 0.4 to 0.9 times their measured conductivities, but CuI at 4 times. The force constants were fitted to the forces in 244 randomly displaced supercells, with Born charges found by perturbation theory with r²SCAN.", "By direction, the solution came to 0.48 W/(m K) along a, 1.49 along b and 0.61 along c, and its principal values are 0.35, 0.92 and 1.49. The lowest lies 28° from a. The lowest isn't settled, since much of it is tunnelling between modes, which this method overestimates across weakly bound layers or chains.", "The heat capacity is 1.45 MJ/(m³ K). In displacements as large as classical thermal motion's, the cubic forces are 26% of the harmonic ones. The strongest bonds set that figure, which says little of a loosely held atom. Over all the modes, most of which carry little heat, the phonons' widths are on average 12.3% of their frequencies. Four-phonon collisions make 19% of the scattering of those that carry the heat.", "Half of the heat is carried by phonons below 35 cm⁻¹, and nine tenths below 97, in a spectrum that reaches 263 and whose widest gap runs from 193 to 216. Half is carried by free paths of over 6.2 nm, in modes that hold 2.7% of the heat capacity. Half is carried by phonons that are faster than 1.6 km/s, and half by those that live longer than 3.9 ps. These medians follow whichever modes still carry the heat, so more scattering can raise them.", "By frequency, in steps of 20 cm⁻¹ from zero, the shares of the heat are 22, 37, 19, 9, 4, 4 and 2%, with 3% above 140. By branch, counted from the lowest at each wavevector, the first 6 carry 22, 26, 25, 6, 5 and 2%, and the other 12 together 14%.", "These are the 8 modes with the largest shares of the heat on this mesh of 2,142 wavevectors, each with its number of equivalent wavevectors, its frequency, speed and lifetime, and their joint share: branch 3 at q = (1/7, 0, 0), ×2, 14 cm⁻¹, 3.3 km/s, 32 ps, 1.9%; branch 3 at q = (0, 0, 1/9), ×2, 17 cm⁻¹, 3.5 km/s, 23 ps, 1.7%; branch 3 at q = (1/7, 0, −1/9), ×2, 12 cm⁻¹, 2.2 km/s, 55 ps, 1.5%; branch 2 at q = (1/7, 0, 0), ×2, 8 cm⁻¹, 1.8 km/s, 68 ps, 1.1%; branch 2 at q = (0, 1/17, 0), ×2, 10 cm⁻¹, 2.1 km/s, 38 ps, 1.1%; branch 2 at q = (0, 1/17, 1/9), ×4, 14 cm⁻¹, 2.1 km/s, 19 ps, 0.9%; branch 3 at q = (1/7, 1/17, 0), ×4, 22 cm⁻¹, 3.3 km/s, 7.5 ps, 0.9%; branch 1 at q = (1/7, 0, 0), ×2, 8 cm⁻¹, 1.8 km/s, 48 ps, 0.8%. The modes nearest Γ also stand for the longer waves that the mesh misses, so their shares, and those of the lowest frequencies, depend on the mesh. The four-phonon rates are sampled at random, so the lifetime and share of a mode that is scattered mostly that way can be far off.", "It would be 22% higher without four-phonon scattering, the same with one isotope of each element, and 3% lower by relaxation times, which treat every collision as resisting the flow. Tunnelling between modes gives 22% of it, or 0.21 W/(m K), which is left out of the shares of the heat above. Our own correction for the longest sound waves, which phono3py's mesh samples poorly, gives 6% of the conductivity. In grains of 100 nm, whose walls scatter every phonon, it is 0.83 W/(m K), or 90% as much. Of the heat in those grains, tunnelling aside, half is carried below 38 cm⁻¹ and nine tenths below 104, and the lowest three branches carry 70%. Tunnelling isn't calculated again for the mean values without four-phonon scattering, with one isotope of each element and in grains, but is held at 0.21 W/(m K).", "By the fitted force constants, the lowest optical mode at Γ is 45 cm⁻¹, moving the atoms mostly along b, with 56% of its kinetic energy on Sb and 44% on Se (24% on Se2 and 19% on Se1); and the lowest mode of the waves that double the cell, at the zone-boundary point q = (1, 0, 0), is 19 cm⁻¹, with 63% of its kinetic energy on Se (46% on Se2 and 17% on Se1) and 37% on Sb. Under 40 cm⁻¹ the fit can be off by tens of cm⁻¹, and can hide a weak instability.", "At 600 K its phonons are strongly damped. Heat then also shifts their frequencies, which is left out, and can change the value by a third or more.", "A separate calculation of its harmonic spectrum, by frozen waves, found no imaginary mode at its own wavevectors.", "The remaining notes are on the crystal's structure and ground state.", "The crystal lies 10 meV per atom above another structure of this formula, one built by analogy with a form of BiSe₂, in space group C2/m too but with its atoms arranged differently."]}, "run_times": {"this_property": ["Drawing of randomly displaced supercells: 2 s on 4 vCPUs (AMD EPYC).", "r²SCAN+rVV10 single point, 136 runs: from 11 s (18 atoms, 2×2×2 k-mesh) to 27 s (30 atoms, 6 k-points) on 4 vCPUs (AMD EPYC), summing to 42 min.", "r²SCAN+rVV10 single point, 112 runs: from 6 s (30 atoms, 8 k-points) to 25 s (30 atoms, 24 k-points) on 16 vCPUs (AMD EPYC), summing to 19 min.", "r²SCAN DFPT permittivity and Born charges with their ground state (6 atoms, 144 k-points, 450-point k-mesh for the density and further k-points of its own for the field's response): 72 s on 16 vCPUs (AMD EPYC).", "phono3py and FourPhonon, phonon Boltzmann transport with three-phonon scattering and randomly sampled four-phonon processes, after a fit of force constants to given forces (6 atoms, 2,142 three-phonon q-points): 6.0 min on 16 vCPUs (AMD EPYC).", "Together these used 9.7 vCPU-hours."]}}